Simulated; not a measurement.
{"material": "amorphous Ga₂Si₂O₇ on Si", "family": "amorphous insulators on silicon, germanium and other cubic channels", "design": {"channel": "Si", "host": "Ga", "guest": "Si", "share": 0.5, "nitrogen": 0}, "what": "one periodic stack of amorphous Ga₂Si₂O₇ and Si(001), with two interfaces", "formula": "Ga24O100Si112", "method": "A stack is periodic, with two abrupt interfaces on Si(001), and has no native oxide, interlayer, hydrogen or fixed charge. The insulator has just enough extra anions to take the electrons of the faces' cut bonds. The insulator was melted and quenched between the faces by the learned potential PET-MAD, with every mass set to 25 u, under restraints that keep the channel whole, its back bonds free of anions, the anions apart and the film unpolarised. Then r²SCAN relaxed it for up to about eight steps at one k-point, with the channel's inner planes held, and lined up the two sides by the potentials at their atoms. The insulator's edges are medians over 6 cells of the glass alone, which PET-MAD quenched and r²SCAN relaxed. They are from PBE0 with 1/ε∞ of exact exchange, in one snapshot of PET-MAD's zero-point and 300 K vibrations. The channel's edges are HSE06's at r²SCAN's lattice, with the valence edge raised as spin–orbit coupling raises r²SCAN's. The code is our DFT code, but for the channel's lattice and spin–orbit shift and the glass's ε∞, which are VASP's.", "check_against_measurements": {"summary": "This method failed its check, against internal photoemission from one group on 12 channels and photoemission from seven groups on silicon. Between channels, a change in the insulator's conduction edge over the channel's valence edge was 0.68 eV off (root mean square), where 0.5 was allowed and predicting no change gives 0.70. A change of insulator was 0.69 eV off for electrons, against 0.64, and 0.87 for holes, against 0.92. Without silica, both were about twice as far off as predicting no change. Against internal photoemission, the conduction edges of insulators other than silica lay 0.5 eV too low on silicon, on average, and 0.5 eV too high on germanium. Barriers for holes were 0.7 eV too high on average, and Al₂O₃'s and HfO₂'s on silicon 0.9 to 2.3 eV too high. Nine of the alloy channels weren't compared, SiGe among them. The channel's gap, which the barrier for electrons subtracts, is unchecked, as are the density, the permittivity and the bonds.", "properties": {}}, "caveats": ["The potential feels no long-range field, and it sets where the ions near the interface end up, and so the interface's dipole. Melting eight pairs again in r²SCAN moved their mean barriers by up to 0.7 eV, and the standard errors leave that out.", "A stack has a gap if r²SCAN gives it over 0.3 eV at its one k-point. The others are averaged in, and the mean is unsound if they are the majority.", "By our own rule, a cell is partly crystallised if its cations' strongest Bragg peak is over half a perfect crystal's. Glassy ones have 0.15 to 0.4 of it, and some lie between.", "The hybrid's gaps of these glasses can miss those of real films by about 2 eV either way. Silica's is 9.9 eV against a measured 8.9 (Afanas'ev and Stesmans, 2000)."], "against_photoemission": "This very pair wasn't compared. In the check's Si₀.₆Hf₀.₄O₂ on Si, the insulator's conduction edge over the channel's valence edge is 0.28 eV above one group's measured value, and the barrier for holes is 1.22 eV above one group's measured value. In the check's SiO₂ on Si, the insulator's conduction edge over the channel's valence edge is 0.11 eV below the median of 3 series of measurements (whose values span 0.2 eV), and the barrier for holes is 1.13 eV above the median of 5 series of measurements (whose values span 0.5 eV). This design may miss by another amount.", "this_stack": {"electron_barrier_ev": null, "hole_barrier_ev": null, "r2scan_gap_at_one_k_point_ev": 0.031}, "mean_of_all_stacks": {"electron_barrier_ev": null, "hole_barrier_ev": null, "percent_with_a_gap": 40.0}, "partly_crystallised": false, "strongest_bragg_peak_of_the_cations": 0.198, "mean_atom_of_the_channel_faces": {"bonds_to_insulator_anions": 2.0, "bonds_to_insulator_cations": 0.0, "bonds_along_the_face": 0.0, "share_with_under_four_bonds": 0.0}, "largest_force_left_ev_angstrom": 0.247, "quench_ps": 13.8, "structure_from_learned_potential": {"lattice_angstrom": [[10.88, 0.0, 0.0], [0.0, 10.88, 0.0], [0.0, 0.0, 33.744]], "sites_fractional": [["Si", 0.0339, 0.0198, 0.3997], ["Si", 0.2234, 0.2352, 0.3966], ["Si", 0.9869, 0.4779, 0.4025], ["Si", 0.2696, 0.7632, 0.3985], ["Si", 0.4783, 0.9652, 0.4053], ["Si", 0.7778, 0.2758, 0.4036], ["Si", 0.5295, 0.5229, 0.4077], ["Si", 0.7291, 0.7409, 0.409], ["Si", 0.1167, 0.3731, 0.3575], ["Si", 0.3816, 0.1234, 0.3655], ["Si", 0.132, 0.8763, 0.3593], ["Si", 0.3834, 0.6181, 0.3633], ["Si", 0.631, 0.3811, 0.3648], ["Si", 0.8771, 0.1242, 0.3642], ["Si", 0.6247, 0.8716, 0.3635], ["Si", 0.8766, 0.6319, 0.3676], ["Si", 0.9932, 0.2459, 0.3202], ["Si", 0.2576, 0.0045, 0.3217], ["Si", 0.9986, 0.7504, 0.3234], ["Si", 0.2517, 0.5003, 0.3225], ["Si", 0.5037, 0.2526, 0.3247], ["Si", 0.7497, 0.0, 0.3239], ["Si", 0.5008, 0.7479, 0.3222], ["Si", 0.7539, 0.506, 0.3239], ["Si", 0.125, 0.125, 0.2821], ["Si", 0.375, 0.375, 0.2821], ["Si", 0.125, 0.625, 0.2821], ["Si", 0.375, 0.875, 0.2821], ["Si", 0.625, 0.125, 0.2821], ["Si", 0.875, 0.375, 0.2821], ["Si", 0.625, 0.625, 0.2821], ["Si", 0.875, 0.875, 0.2821], ["Si", 0.0, 0.0, 0.2418], ["Si", 0.25, 0.25, 0.2418], ["Si", 0.0, 0.5, 0.2418], ["Si", 0.25, 0.75, 0.2418], ["Si", 0.5, 0.0, 0.2418], ["Si", 0.75, 0.25, 0.2418], ["Si", 0.5, 0.5, 0.2418], ["Si", 0.75, 0.75, 0.2418], ["Si", 0.125, 0.375, 0.2015], ["Si", 0.375, 0.125, 0.2015], ["Si", 0.125, 0.875, 0.2015], ["Si", 0.375, 0.625, 0.2015], ["Si", 0.625, 0.375, 0.2015], ["Si", 0.875, 0.125, 0.2015], ["Si", 0.625, 0.875, 0.2015], ["Si", 0.875, 0.625, 0.2015], ["Si", 0.0, 0.25, 0.1612], ["Si", 0.25, 0.0, 0.1612], ["Si", 0.0, 0.75, 0.1612], ["Si", 0.25, 0.5, 0.1612], ["Si", 0.5, 0.25, 0.1612], ["Si", 0.75, 0.0, 0.1612], ["Si", 0.5, 0.75, 0.1612], ["Si", 0.75, 0.5, 0.1612], ["Si", 0.125, 0.125, 0.1209], ["Si", 0.375, 0.375, 0.1209], ["Si", 0.125, 0.625, 0.1209], ["Si", 0.375, 0.875, 0.1209], ["Si", 0.625, 0.125, 0.1209], ["Si", 0.875, 0.375, 0.1209], ["Si", 0.625, 0.625, 0.1209], ["Si", 0.875, 0.875, 0.1209], ["Si", 0.9999, 0.9989, 0.0792], ["Si", 0.2514, 0.2515, 0.0786], ["Si", 0.0061, 0.4963, 0.0822], ["Si", 0.2496, 0.7501, 0.0801], ["Si", 0.4974, 0.0054, 0.0801], ["Si", 0.7494, 0.2471, 0.0802], ["Si", 0.498, 0.5026, 0.0782], ["Si", 0.7481, 0.7511, 0.0801], ["Si", 0.1258, 0.3766, 0.0384], ["Si", 0.3799, 0.1339, 0.0367], ["Si", 0.1242, 0.872, 0.039], ["Si", 0.3716, 0.6302, 0.0367], ["Si", 0.6246, 0.3726, 0.0396], ["Si", 0.874, 0.1222, 0.0384], ["Si", 0.6181, 0.876, 0.0403], ["Si", 0.8849, 0.6254, 0.0446], ["Si", 0.9762, 0.2723, 0.9997], ["Si", 0.2612, 0.9914, 0.0014], ["Si", 0.0147, 0.7266, 0.9989], ["Si", 0.2254, 0.5244, 0.9973], ["Si", 0.5287, 0.2373, 0.9925], ["Si", 0.7245, 0.0156, 0.9998], ["Si", 0.4682, 0.7863, 0.9969], ["Si", 0.7786, 0.4827, 0.0077], ["O", 0.1773, 0.7173, 0.6436], ["Si", 0.4757, 0.2352, 0.524], ["Ga", 0.5758, 0.5016, 0.5628], ["O", 0.9204, 0.8392, 0.8827], ["Ga", 0.0444, 0.6101, 0.6642], ["O", 0.5558, 0.3125, 0.71], ["O", 0.0663, 0.9877, 0.9165], ["O", 0.5056, 0.1316, 0.6378], ["Si", 0.1887, 0.3767, 0.692], ["O", 0.4775, 0.8663, 0.679], ["O", 0.0228, 0.5976, 0.838], ["O", 0.3068, 0.3883, 0.6634], ["O", 0.5386, 0.9648, 0.8111], ["O", 0.5187, 0.28, 0.9453], ["Ga", 0.4585, 0.3906, 0.8386], ["O", 0.176, 0.4523, 0.7999], ["O", 0.3224, 0.6293, 0.8875], ["O", 0.2918, 0.5642, 0.5902], ["Si", 0.7987, 0.7393, 0.685], ["O", 0.8825, 0.3772, 0.4159], ["O", 0.7607, 0.8131, 0.4529], ["O", 0.2023, 0.2289, 0.8316], ["Si", 0.1745, 0.6415, 0.6001], ["O", 0.2419, 0.6828, 0.8157], ["O", 0.8915, 0.6659, 0.6569], ["O", 0.5386, 0.3651, 0.5343], ["O", 0.7485, 0.9539, 0.9569], ["O", 0.3793, 0.3179, 0.7932], ["Ga", 0.5591, 0.1537, 0.688], ["O", 0.9122, 0.6635, 0.5543], ["Ga", 0.5753, 0.0501, 0.7684], ["O", 0.9479, 0.0522, 0.7174], ["O", 0.4407, 0.6396, 0.6551], ["O", 0.9374, 0.7784, 0.961], ["O", 0.7189, 0.9539, 0.75], ["O", 0.2919, 0.4675, 0.9588], ["O", 0.8767, 0.3822, 0.9898], ["Si", 0.5436, 0.7932, 0.5661], ["Si", 0.0509, 0.9113, 0.8759], ["Si", 0.5364, 0.7494, 0.6559], ["O", 0.6446, 0.6883, 0.7876], ["O", 0.35, 0.349, 0.8777], ["Ga", 0.7512, 0.8013, 0.7757], ["O", 0.7226, 0.1215, 0.6953], ["Si", 0.587, 0.5532, 0.7866], ["Ga", 0.4283, 0.3811, 0.7417], ["O", 0.0565, 0.9927, 0.8358], ["Si", 0.278, 0.7406, 0.8594], ["O", 0.0962, 0.2624, 0.6871], ["O", 0.4837, 0.4624, 0.448], ["O", 0.057, 0.552, 0.6101], ["O", 0.5176, 0.6514, 0.5544], ["O", 0.7187, 0.5713, 0.9755], ["Ga", 0.7189, 0.2885, 0.8214], ["O", 0.5621, 0.9673, 0.8896], ["Si", 0.9743, 0.7493, 0.7541], ["Si", 0.7979, 0.005, 0.7103], ["O", 0.5929, 0.7927, 0.6127], ["O", 0.1063, 0.4469, 0.8934], ["O", 0.628, 0.6337, 0.4196], ["O", 0.5847, 0.4799, 0.908], ["O", 0.1295, 0.1284, 0.4134], ["O", 0.8586, 0.3307, 0.7279], ["Si", 0.2147, 0.3138, 0.7878], ["Ga", 0.6365, 0.879, 0.9262], ["O", 0.7313, 0.7385, 0.9121], ["O", 0.7116, 0.2358, 0.5923], ["Si", 0.7217, 0.1709, 0.4896], ["Ga", 0.9167, 0.5173, 0.5776], ["O", 0.6504, 0.1993, 0.7779], ["O", 0.1559, 0.8059, 0.8764], ["O", 0.0815, 0.2332, 0.7757], ["O", 0.9315, 0.6067, 0.91], ["Si", 0.0179, 0.7503, 0.5371], ["O", 0.2355, 0.1733, 0.9109], ["O", 0.297, 0.9837, 0.6338], ["O", 0.3649, 0.8903, 0.984], ["O", 0.6242, 0.1234, 0.9916], ["O", 0.7444, 0.275, 0.9203], ["O", 0.2147, 0.7, 0.4379], ["O", 0.6872, 0.4305, 0.786], ["Si", 0.6126, 0.3338, 0.9111], ["Si", 0.987, 0.5159, 0.8766], ["Si", 0.0663, 0.9604, 0.699], ["O", 0.0477, 0.5292, 0.4432], ["Si", 0.2956, 0.2066, 0.87], ["O", 0.8412, 0.7065, 0.7313], ["O", 0.965, 0.8805, 0.524], ["Ga", 0.6292, 0.6143, 0.9343], ["O", 0.4422, 0.1709, 0.5681], ["O", 0.9945, 0.9423, 0.438], ["O", 0.5929, 0.2992, 0.8607], ["Si", 0.1054, 0.1249, 0.9306], ["O", 0.1199, 0.6265, 0.9844], ["O", 0.0452, 0.9513, 0.6519], ["O", 0.023, 0.1908, 0.8872], ["O", 0.4259, 0.8887, 0.5684], ["O", 0.7445, 0.4669, 0.5651], ["Ga", 0.6367, 0.9106, 0.4839], ["O", 0.3925, 0.1026, 0.8559], ["O", 0.5178, 0.4234, 0.6105], ["O", 0.7984, 0.259, 0.5188], ["O", 0.8103, 0.8891, 0.6811], ["O", 0.8531, 0.2004, 0.8353], ["Si", 0.794, 0.3186, 0.5631], ["O", 0.064, 0.6385, 0.7643], ["Ga", 0.1664, 0.8807, 0.624], ["O", 0.5095, 0.5396, 0.8269], ["O", 0.259, 0.3459, 0.7363], ["O", 0.129, 0.7681, 0.5742], ["Ga", 0.8933, 0.9122, 0.4771], ["O", 0.5342, 0.7526, 0.9527], ["Si", 0.1541, 0.6014, 0.468], ["O", 0.4643, 0.0691, 0.7247], ["O", 0.658, 0.7029, 0.6809], ["O", 0.088, 0.6843, 0.5016], ["Ga", 0.9909, 0.2353, 0.7279], ["O", 0.7715, 0.0279, 0.4881], ["O", 0.1148, 0.5048, 0.6967], ["Ga", 0.3837, 0.503, 0.6323], ["O", 0.539, 0.9824, 0.4485], ["O", 0.5017, 0.528, 0.748], ["Ga", 0.7021, 0.3203, 0.7404], ["O", 0.0412, 0.8272, 0.7196], ["O", 0.1805, 0.0732, 0.9723], ["Ga", 0.4225, 0.0251, 0.5986], ["Ga", 0.5513, 0.2596, 0.603], ["O", 0.9105, 0.821, 0.7903], ["O", 0.2036, 0.9993, 0.7121], ["O", 0.0147, 0.2192, 0.9565], ["Ga", 0.3443, 0.3947, 0.4691], ["O", 0.5837, 0.1485, 0.5058], ["O", 0.2613, 0.3383, 0.427], ["Si", 0.4665, 0.9695, 0.8533], ["Si", 0.129, 0.5921, 0.8051], ["Ga", 0.8798, 0.2711, 0.89], ["O", 0.6352, 0.8504, 0.5329], ["O", 0.7228, 0.2235, 0.4451], ["Ga", 0.261, 0.4866, 0.9067], ["O", 0.3666, 0.8683, 0.4129], ["O", 0.3799, 0.8486, 0.8545], ["O", 0.8789, 0.4212, 0.8653], ["O", 0.3589, 0.252, 0.497], ["Si", 0.8844, 0.7437, 0.9172], ["Ga", 0.0285, 0.1561, 0.8316], ["O", 0.2484, 0.5139, 0.4899], ["O", 0.9335, 0.3522, 0.5764], ["Ga", 0.3546, 0.9707, 0.6907]]}, "structure_after_r2scan": {"lattice_angstrom": [[10.88, 0.0, 0.0], [0.0, 10.88, 0.0], [0.0, 0.0, 33.744]], "sites_fractional": [["Si", 0.0286, 0.0206, 0.3995], ["Si", 0.2215, 0.233, 0.398], ["Si", 0.9833, 0.469, 0.3991], ["Si", 0.2651, 0.7646, 0.399], ["Si", 0.4765, 0.9634, 0.4063], ["Si", 0.7725, 0.2728, 0.4032], ["Si", 0.5237, 0.5226, 0.409], ["Si", 0.725, 0.7391, 0.4102], ["Si", 0.1176, 0.3683, 0.356], ["Si", 0.3799, 0.1216, 0.366], ["Si", 0.1286, 0.8766, 0.3593], ["Si", 0.3793, 0.6181, 0.364], ["Si", 0.6255, 0.3804, 0.3654], ["Si", 0.873, 0.1237, 0.3633], ["Si", 0.6234, 0.8707, 0.364], ["Si", 0.874, 0.6311, 0.3678], ["Si", 0.9921, 0.2432, 0.32], ["Si", 0.2563, 0.0034, 0.3222], ["Si", 0.9972, 0.7491, 0.3235], ["Si", 0.2509, 0.4994, 0.3224], ["Si", 0.5014, 0.2508, 0.3249], ["Si", 0.7477, 0.9979, 0.3237], ["Si", 0.4993, 0.7466, 0.323], ["Si", 0.7512, 0.5045, 0.3245], ["Si", 0.125, 0.125, 0.2821], ["Si", 0.375, 0.375, 0.2821], ["Si", 0.125, 0.625, 0.2821], ["Si", 0.375, 0.875, 0.2821], ["Si", 0.625, 0.125, 0.2821], ["Si", 0.875, 0.375, 0.2821], ["Si", 0.625, 0.625, 0.2821], ["Si", 0.875, 0.875, 0.2821], ["Si", 0.0, 0.0, 0.2418], ["Si", 0.25, 0.25, 0.2418], ["Si", 0.0, 0.5, 0.2418], ["Si", 0.25, 0.75, 0.2418], ["Si", 0.5, 0.0, 0.2418], ["Si", 0.75, 0.25, 0.2418], ["Si", 0.5, 0.5, 0.2418], ["Si", 0.75, 0.75, 0.2418], ["Si", 0.125, 0.375, 0.2015], ["Si", 0.375, 0.125, 0.2015], ["Si", 0.125, 0.875, 0.2015], ["Si", 0.375, 0.625, 0.2015], ["Si", 0.625, 0.375, 0.2015], ["Si", 0.875, 0.125, 0.2015], ["Si", 0.625, 0.875, 0.2015], ["Si", 0.875, 0.625, 0.2015], ["Si", 0.0, 0.25, 0.1612], ["Si", 0.25, 0.0, 0.1612], ["Si", 0.0, 0.75, 0.1612], ["Si", 0.25, 0.5, 0.1612], ["Si", 0.5, 0.25, 0.1612], ["Si", 0.75, 0.0, 0.1612], ["Si", 0.5, 0.75, 0.1612], ["Si", 0.75, 0.5, 0.1612], ["Si", 0.125, 0.125, 0.1209], ["Si", 0.375, 0.375, 0.1209], ["Si", 0.125, 0.625, 0.1209], ["Si", 0.375, 0.875, 0.1209], ["Si", 0.625, 0.125, 0.1209], ["Si", 0.875, 0.375, 0.1209], ["Si", 0.625, 0.625, 0.1209], ["Si", 0.875, 0.875, 0.1209], ["Si", 0.9994, 0.9994, 0.0798], ["Si", 0.2508, 0.2517, 0.0794], ["Si", 0.0064, 0.496, 0.0829], ["Si", 0.2494, 0.75, 0.0807], ["Si", 0.4979, 0.0053, 0.0807], ["Si", 0.7486, 0.2474, 0.0807], ["Si", 0.4979, 0.5026, 0.0788], ["Si", 0.7479, 0.7512, 0.0809], ["Si", 0.1252, 0.3759, 0.0391], ["Si", 0.3796, 0.1347, 0.0381], ["Si", 0.1232, 0.8719, 0.0401], ["Si", 0.372, 0.6302, 0.0374], ["Si", 0.624, 0.3732, 0.0402], ["Si", 0.8733, 0.123, 0.0392], ["Si", 0.6185, 0.8753, 0.0411], ["Si", 0.885, 0.6263, 0.0461], ["Si", 0.9729, 0.275, 0.0015], ["Si", 0.2609, 0.9923, 0.004], ["Si", 0.0161, 0.725, 0.001], ["Si", 0.225, 0.5242, 0.9991], ["Si", 0.5284, 0.2351, 0.9948], ["Si", 0.7243, 0.016, 0.0016], ["Si", 0.4658, 0.7888, 0.9987], ["Si", 0.7784, 0.4847, 0.0096], ["O", 0.1692, 0.7355, 0.6351], ["Si", 0.4733, 0.2447, 0.5286], ["Ga", 0.5811, 0.5092, 0.5678], ["O", 0.9193, 0.8425, 0.8861], ["Ga", 0.0567, 0.6268, 0.6611], ["O", 0.5636, 0.3137, 0.7154], ["O", 0.0695, 0.9889, 0.9195], ["O", 0.5278, 0.1417, 0.6414], ["Si", 0.1951, 0.3918, 0.6965], ["O", 0.4908, 0.874, 0.6836], ["O", 0.0192, 0.5935, 0.8412], ["O", 0.3281, 0.3987, 0.6742], ["O", 0.5343, 0.9656, 0.8142], ["O", 0.5168, 0.279, 0.9476], ["Ga", 0.4621, 0.3863, 0.8408], ["O", 0.1842, 0.4517, 0.8084], ["O", 0.3213, 0.6292, 0.8906], ["O", 0.2956, 0.5562, 0.5961], ["Si", 0.808, 0.7452, 0.6894], ["O", 0.8796, 0.3716, 0.4149], ["O", 0.754, 0.8113, 0.4538], ["O", 0.2081, 0.2268, 0.8355], ["Si", 0.1776, 0.6415, 0.5958], ["O", 0.2381, 0.6858, 0.8196], ["O", 0.9005, 0.6761, 0.661], ["O", 0.5434, 0.3701, 0.54], ["O", 0.7525, 0.9549, 0.9587], ["O", 0.3842, 0.3154, 0.7955], ["Ga", 0.5708, 0.1559, 0.6924], ["O", 0.904, 0.6627, 0.5544], ["Ga", 0.5844, 0.0552, 0.7739], ["O", 0.9586, 0.0562, 0.7269], ["O", 0.4483, 0.6486, 0.6594], ["O", 0.9376, 0.7786, 0.9635], ["O", 0.7308, 0.9573, 0.7576], ["O", 0.2916, 0.4651, 0.9609], ["O", 0.8755, 0.3854, 0.9904], ["Si", 0.549, 0.8001, 0.5717], ["Si", 0.0511, 0.9119, 0.8792], ["Si", 0.5467, 0.7563, 0.6603], ["O", 0.6463, 0.6906, 0.7923], ["O", 0.3531, 0.3503, 0.8805], ["Ga", 0.7572, 0.8003, 0.7807], ["O", 0.7339, 0.1258, 0.7033], ["Si", 0.5897, 0.5549, 0.7908], ["Ga", 0.4293, 0.3868, 0.7421], ["O", 0.0587, 0.9928, 0.839], ["Si", 0.2762, 0.7417, 0.8632], ["O", 0.1035, 0.2764, 0.6919], ["O", 0.4752, 0.4665, 0.4496], ["O", 0.0584, 0.5517, 0.6096], ["O", 0.519, 0.658, 0.5603], ["O", 0.7189, 0.5784, 0.9786], ["Ga", 0.7302, 0.2984, 0.827], ["O", 0.5646, 0.9651, 0.8921], ["Si", 0.9797, 0.7438, 0.7597], ["Si", 0.8105, 0.0095, 0.7179], ["O", 0.6074, 0.7948, 0.6171], ["O", 0.104, 0.4466, 0.8971], ["O", 0.623, 0.6331, 0.4201], ["O", 0.5901, 0.4783, 0.9119], ["O", 0.1235, 0.1288, 0.4136], ["O", 0.8655, 0.3324, 0.7353], ["Si", 0.2207, 0.316, 0.7924], ["Ga", 0.6383, 0.8791, 0.9291], ["O", 0.7309, 0.739, 0.9144], ["O", 0.7216, 0.2369, 0.5923], ["Si", 0.7133, 0.1716, 0.4896], ["Ga", 0.9235, 0.5165, 0.5766], ["O", 0.6579, 0.2037, 0.7845], ["O", 0.153, 0.8037, 0.8806], ["O", 0.0882, 0.2371, 0.7798], ["O", 0.9282, 0.6072, 0.9125], ["Si", 0.0121, 0.7345, 0.5317], ["O", 0.2379, 0.1774, 0.9154], ["O", 0.3105, 0.011, 0.6448], ["O", 0.3635, 0.8927, 0.9852], ["O", 0.6213, 0.1197, 0.9919], ["O", 0.745, 0.2693, 0.9238], ["O", 0.2055, 0.7049, 0.438], ["O", 0.6933, 0.4354, 0.791], ["Si", 0.6147, 0.3322, 0.9146], ["Si", 0.9841, 0.5143, 0.8801], ["Si", 0.0821, 0.9628, 0.7091], ["O", 0.0654, 0.5078, 0.4362], ["Si", 0.2989, 0.2075, 0.8744], ["O", 0.847, 0.7078, 0.7359], ["O", 0.968, 0.8727, 0.5223], ["Ga", 0.6288, 0.616, 0.9371], ["O", 0.4493, 0.1777, 0.5726], ["O", 0.979, 0.9458, 0.4366], ["O", 0.5972, 0.2999, 0.8643], ["Si", 0.1069, 0.1265, 0.934], ["O", 0.1193, 0.6252, 0.9854], ["O", 0.059, 0.962, 0.6631], ["O", 0.0286, 0.1913, 0.89], ["O", 0.4364, 0.8985, 0.5772], ["O", 0.7484, 0.4684, 0.5676], ["Ga", 0.632, 0.9089, 0.4861], ["O", 0.3951, 0.1028, 0.8611], ["O", 0.5287, 0.4301, 0.616], ["O", 0.7914, 0.2633, 0.517], ["O", 0.8195, 0.8952, 0.6883], ["O", 0.8596, 0.2002, 0.839], ["Si", 0.7975, 0.3207, 0.5618], ["O", 0.0651, 0.6274, 0.7681], ["Ga", 0.1641, 0.9261, 0.622], ["O", 0.5108, 0.5378, 0.8307], ["O", 0.257, 0.363, 0.7423], ["O", 0.1414, 0.7193, 0.5567], ["Ga", 0.888, 0.9114, 0.4781], ["O", 0.5329, 0.7544, 0.9547], ["Si", 0.1414, 0.599, 0.4649], ["O", 0.4783, 0.0728, 0.7298], ["O", 0.6674, 0.7077, 0.6854], ["O", 0.0354, 0.668, 0.4895], ["Ga", 0.9988, 0.2396, 0.7318], ["O", 0.7642, 0.0283, 0.4899], ["O", 0.1258, 0.5217, 0.6949], ["Ga", 0.3923, 0.5097, 0.6377], ["O", 0.5363, 0.9802, 0.4496], ["O", 0.5059, 0.5298, 0.752], ["Ga", 0.708, 0.3205, 0.746], ["O", 0.0513, 0.8301, 0.7289], ["O", 0.1772, 0.0765, 0.9761], ["Ga", 0.4273, 0.037, 0.6063], ["Ga", 0.5643, 0.2678, 0.6054], ["O", 0.9154, 0.8092, 0.7971], ["O", 0.2183, 0.9995, 0.7236], ["O", 0.0104, 0.2204, 0.9581], ["Ga", 0.3351, 0.401, 0.472], ["O", 0.5741, 0.1581, 0.5058], ["O", 0.267, 0.3268, 0.4299], ["Si", 0.4662, 0.9693, 0.8569], ["Si", 0.1298, 0.589, 0.8097], ["Ga", 0.8836, 0.2659, 0.8951], ["O", 0.6327, 0.8532, 0.5353], ["O", 0.7162, 0.2181, 0.4441], ["Ga", 0.2609, 0.4848, 0.909], ["O", 0.3657, 0.8656, 0.4134], ["O", 0.3767, 0.8506, 0.8585], ["O", 0.8753, 0.4173, 0.8698], ["O", 0.3516, 0.2697, 0.5047], ["Si", 0.8835, 0.7449, 0.92], ["Ga", 0.0332, 0.1572, 0.8347], ["O", 0.2386, 0.5243, 0.4905], ["O", 0.9398, 0.3519, 0.5713], ["Ga", 0.3637, 0.9746, 0.697]]}, "definitions": "The barrier for holes is the channel's valence edge less the insulator's, and that for electrons is the insulator's conduction edge less the channel's. By our own rule, the glass's valence edge passes over one filled level for every 20 anions, which in oxides usually puts it 0.2 to 0.7 eV under the highest, and with nitrogen can put it further. Its conduction edge passes over up to as many empty levels that are spread over fewer than ten atoms.", "notes_on_the_results": {"why_null": "Most of this design's stacks have no gap, so charge can cross their interfaces and pin the line-up. The mean barriers are left null, as are those of each stack with no gap."}, "run_times": ["r²SCAN and HSE06 on the channel's crystal in our DFT code (8 atoms): 26 s on 16 vCPUs (Intel Xeon).", "melt, quench and vibrations of the glass with PET-MAD, 6 runs (121 atoms): 2,472 to 2,570 s each on 4 vCPUs (AMD EPYC).", "r²SCAN relaxation of the glass in our DFT code, 6 runs (121 atoms): 271 to 536 s each on 16 vCPUs (AMD EPYC, Intel Xeon).", "levels of the glass in our DFT code, once with HSE06 and twice with dielectric-dependent PBE0, 6 runs (121 atoms): 306 to 722 s each on 16 vCPUs (AMD EPYC).", "melt and quench of the insulator on the channel with PET-MAD, 10 runs (236 atoms): 532 to 1,524 s each on 16 vCPUs (AMD EPYC, Intel Xeon).", "r²SCAN relaxation of the stack in our DFT code, 10 runs (236 atoms): 128 to 621 s each on 16 vCPUs (AMD EPYC, Intel Xeon)."]}